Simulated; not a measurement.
{"formula": "MgHfTa", "space_group": "Cmme", "property": "electric field gradients and quadrupole couplings", "method": {"name": "r²SCAN", "program": "dft", "known_error": "In our tests on 74 crystals, 83 quadrupole couplings of various elements lay typically 10% from the measured ones, and within 25% four times in five, though small ones can be far off."}, "notes": ["The gradients are for atoms at rest. Vzz is the tensor's principal value of largest size. A coupling is the size of eQVzz/h, for the isotope's tabulated quadrupole moment Q (Stone, IAEA, INDC(NDS)-0833, 2021).", "Spin–orbit coupling is left out, which can move the gradients at and beside Hf and Ta. In our tests it moved some heavy elements' by next to nothing, and Bi's in Bi₂Se₃ by over half."], "caution": "Some of these results are doubtful; see the notes after them.", "values": {"sites": {"Mg": {"Vzz_1e21_V_per_m2": -0.83, "asymmetry": 0.43, "Vzz_axis": "along c", "isotope": "25Mg", "quadrupole_coupling_size_MHz": 3.98, "highest_NQR_line_MHz": 1.15}, "Hf": {"Vzz_1e21_V_per_m2": -13.1, "asymmetry": 0.46, "isotope": "177Hf", "quadrupole_coupling_size_MHz": 1063, "highest_NQR_line_MHz": 223}, "Ta": {"Vzz_1e21_V_per_m2": -12.6, "asymmetry": 0.73, "isotope": "181Ta", "quadrupole_coupling_size_MHz": 970, "highest_NQR_line_MHz": 196}}}, "structure": {"cell": {"a": 3.49, "b": 4.836, "c": 14.598}, "sites": [["Mg", "4g", 0, 0.25, 0.0877], ["Hf", "4g", 0, 0.25, 0.7324], ["Ta", "4g", 0, 0.25, 0.4253]], "relaxed_in": "r²SCAN", "starting_structure": "a calculated one from the Alexandria database"}, "ground_state": {"method": "r²SCAN", "program": "dft", "energy_above_hull_meV_per_atom": 93, "magnetic_order": "none"}, "notes_on_the_results": {"notes": ["At Hf and Ta, a coarser mesh of k-points may change the gradient by up to a quarter, or by 0.04 × 10²¹ V/m² where it is small."]}, "run_times": {"this_property": ["r²SCAN single point with electric field gradients, 2 runs (6 atoms): 25 s (1,936 k-points) and 33 s (3,072 k-points) on 16 vCPUs (Intel Xeon)."]}}